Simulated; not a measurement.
{"formula": "CsCrCl3", "space_group": "C2/c", "property": "core-level shift in X-ray photoemission", "of": {"line": "Cr 2p", "reference": "chromium, in space group 229"}, "method": {"name": "r²SCAN without a U or spin–orbit coupling, with a core electron lifted to the lowest empty level on one atom in a supercell of 50 atoms, and the valence electrons relaxed (ΔSCF). Our own script subtracts the reference crystal's result", "program": "VASP 6.6.1, with our DFT code and pydefect 0.10.1 for a charged supercell's images", "known_error": "Our only tests on magnets were ten lines of Fe, Co, Ni, NiO, Co₃Sn₂S₂, CuBi₂O₄ and VN (to which r²SCAN gives moments), of which divalent Cu's lay 1.9 eV below the measured one with the electron lifted as here, and the others from 0.7 below to 0.4 above, while in ionic oxides without moments most lines were about 1 eV too high."}, "notes": ["Counted from the valence band's top, as the known error's measurements of such crystals are too, a shift tells as much of that top as of the atom's charge. Counted from the Fermi level, as most spectra are, the line would lie higher by up to that top's real distance from the conduction band. The top is r²SCAN's, whose error differs between kinds of state, so a small shift between two crystals with unlike tops may be the functional's.", "A positive shift is a higher binding energy than the reference's. The initial-state part is from the level's depth in the ground state, and the screening part is positive where the hole is screened less well than in the reference. Satellites, vibrations and surfaces are left out.", "The reference was calculated at its measured structure.", "The remaining notes are on the crystal's structure and ground state.", "In our tests on five chlorides and bromides, the gap in r²SCAN with a U was up to 1.5 eV too narrow.", "r²SCAN+U+rVV10 can choose the wrong magnetic order, or give one to a crystal that really has none.", "With a U, an order of the d orbitals can distort a crystal far more than it really does."], "structure": {"cell": {"a": 7.249, "b": 12.277, "c": 6.157, "beta": 92.75}, "sites": [["Cs", "4e", 0, 0.3367, 0.25], ["Cr", "4a", 0, 0, 0], ["Cl", "4e", 0, 0.8464, 0.25], ["Cl", "8f", 0.2431, 0.0842, 0.2181]], "relaxed_in": "r²SCAN+U+rVV10 (U = 1 eV on Cr)", "starting_structure": "a calculated one from the Materials Project"}, "values": {"binding_energy_from_the_valence_band_top_eV": 572.7, "binding_energy_shift_eV": null, "initial_state_part_eV": null, "screening_part_eV": null, "counted_from": "the valence band's top", "reference_counted_from": "the Fermi level"}, "ground_state": {"method": "r²SCAN+U+rVV10", "program": "our DFT code", "energy_above_hull_meV_per_atom": 0, "magnetic_order": "antiferromagnetic"}, "notes_on_the_results": {"notes": ["The spins were started in the crystal's antiferromagnetic order, but without its U. The reference, chromium, is calculated with no moments allowed, so any shift includes what the moments themselves do. Any shift or part of it that depends much on that choice is left out. The binding energy depends on it by as many eV as the shift does. The calculated moment on Cr, if it is real, would split the line into a multiplet. That is left out, since the level is averaged over both spins, so a spectrum's tallest peak may lie elsewhere. The hole changes its atom's valence moment from 3.4 to 4.3 μB. A real line then has satellites, and this is the energy of its best screened part.", "In r²SCAN, whose gaps are usually too narrow, the hole pulls an empty level down to the valence band, and electrons fall into it. That makes the energy less sure than usual. With the core electron taken out, the supercell's charge then spreads through that band, and a point charge's correction for its periodic images doesn't apply. So the energy is a neutral supercell's, in which the core electron stays, and which has no such correction. That stands for photoemission with the lowered level filled, since taking an electron from the valence band's top, far from the hole, costs nothing on this scale. If a real hole pulls such a level down too, its line has satellites, and this is the energy of its best screened part.", "The level's depth is from the crystal's own cell, and the screening part from two runs of the supercell with the same settings, with the hole and without. There the hole's atom is a species of its own, and the others may have softer PAW files. The neutral supercell was run beside a charged one, and is taken since its energy is lower than that one's with the correction. Its valence band's top is placed by a further run of the crystal's own cell, with the other atoms' PAW files.", "The remaining notes are on the crystal's structure and ground state.", "The crystal's relaxation began in space group P6_3/mmc with 10 atoms in the primitive cell, and didn't keep that symmetry."]}, "run_times": {"this_property": ["Our DFT code, PBEsol+U DFPT permittivity and Born charges with their ground state (10 atoms, 120 k-points, further k-points of its own for the field's response, spin-polarised): 1.8 min on 16 vCPUs (Intel Xeon).", "pydefect, image-charge correction: 1 s on 4 vCPUs (Intel Xeon).", "Its runs, timed or not, include those on its reference."]}}